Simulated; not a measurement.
{"formula": "Na2Li(NH2)3", "space_group": "P4_2/m", "property": "point defect", "of": {"defect": "Li on Na's site", "site": ["Na", "2a", 0, 0, 0]}, "method": {"name": "r²SCAN supercell at one k-point, searched from several starting structures in PBEsol, corrected for its size, and set against HSE06's band edges", "program": "VASP 6.6.1, with our DFT code for the band edges and the permittivity, and pydefect 0.10.1 for the correction"}, "notes": ["An electron that might trap itself beside it wasn't sought. This Li has no valence electron left to give once the defect's charge is 0, so at +2 the further holes are on the host's atoms. Only the nearest neighbours are listed, so longer bonds may be left out. HSE06 often makes so wide a gap too narrow, by a few tenths of an eV or, in the widest, by over 2 eV, so levels may lie further from one edge or both than is given, and one just inside the true gap may be missed. The edges' error also passes into the formation energies of charged states, and of those with a shallow or localised carrier.", "The remaining notes are on the crystal's structure and ground state.", "The gap in r²SCAN is typically 20 to 30% too narrow, by our tests."], "caution": "Some of these results are doubtful; see the notes after them.", "values": {"host_band_gap_eV": 3.99, "stable_charges": [0], "further_charges_may_be_stable": true, "transition_levels": [], "formation_energy_with_fermi_level_at_valence_band_top_eV": {"0": 0.38}, "formation_energy_with_fermi_level_in_mid_gap_eV": 0.38, "growth_for_these_energies": {"chemical_potentials_from_elements_at_0_K_eV": {"Li": -1.02, "Na": -0.47}, "in_equilibrium_with": ["N₂ gas at 1000 K and 1 bar", "solid NaH from the Materials Project", "solid LiNH₂ from the Materials Project"]}}, "structure": {"cell": {"a": 6.2, "c": 10.866}, "sites": [["Na", "2a", 0, 0, 0], ["Na", "2f", 0.5, 0.5, 0.25], ["Na", "4i", 0, 0.5, 0.1425], ["Li", "4j", 0.3578, 0.3473, 0], ["N", "4j", 0.2742, 0.6607, 0], ["N", "8k", 0.2015, 0.7236, 0.3389], ["H", "8k", 0.0557, 0.6554, 0.3586], ["H", "8k", 0.1652, 0.1627, 0.2266], ["H", "8k", 0.2432, 0.3082, 0.4263]], "relaxed_in": "r²SCAN", "starting_structure": "a calculated one from the Materials Project"}, "ground_state": {"method": "r²SCAN", "program": "our DFT code", "energy_above_hull_meV_per_atom": 0, "magnetic_order": "none"}, "notes_on_the_results": {"notes": ["Charges from +2 to −2 were calculated, in a supercell of 96 atoms whose images lie 8.8 Å apart. There, at one mean-value k-point, away from Γ, VASP relaxed 18 defect structures with PBEsol, and then, with r²SCAN, the best at each charge that the defect held. A relaxation stops, often at its first step in the second functional, once it is predicted to gain under 4 meV more in the first or 8 meV in the second, and that gain is counted. One that runs out of steps may have up to 50 meV left. The size correction (after Kumagai and Oba) uses a static permittivity of 14.7 to 16.1 by axis. Of three sites it is on the one that is lowest at a charge of 0, by 0.01 and 0.03 eV in PBEsol. Its other charges were started only there, and on another site its levels may differ.", "Aligned by the mean electrostatic potential, HSE06's valence-band top lies 0.65 eV below r²SCAN's, and its conduction-band bottom 0.21 eV above r²SCAN's, whose gap is 3.13 eV with the supercell's settings. Unless it is said below, a deep level stays put while those edges move, so its depth changes by that edge's shift.", "The charges' crossing (+2/0) lies 0.73 eV above the valence-band top.", "At a charge of 0, it has 3 N at 2.10 Å, 8 H at 2.41 to 3.24 Å, 1 Li at 2.47 Å and 2 Na at 2.86 Å, where Na had 16 H at 2.56 to 3.30 Å, 6 N at 2.70 to 2.75 Å, 2 Li at 3.09 Å and 4 Na at 3.47 Å (of which 2 Na are now 4.25 to 4.27 Å away, 1 Li is now 3.87 Å away, 3 N are now 3.40 to 3.50 Å away and 8 H are now 2.87 to 3.60 Å away), and lies 0.9 Å off the site. At a charge of +2, it has 3 N at 2.10 to 2.19 Å, 8 H at 2.37 to 3.06 Å, 2 Li at 2.49 to 3.00 Å and 3 Na at 3.27 to 3.62 Å, where Na had 16 H at 2.56 to 3.30 Å, 6 N at 2.70 to 2.75 Å, 2 Li at 3.09 Å and 4 Na at 3.47 Å (of which 1 Na is now 4.14 Å away, 3 N are now 3.50 to 3.74 Å away and 8 H are now 3.05 to 3.76 Å away), and lies 0.5 Å off the site, and 4 H atoms have moved 1.0 Å away from the defect's site, and two N have formed a bond of 1.49 Å. At a charge of +1 the defect has the localised hole. 82% of its orbital is on one N. The N's 2 bonds to H, of 1.03 Å, hardly change, its bond to Li, of 2.07 Å, lengthens by 0.10 Å, and its 3 bonds to Na, of 2.42 to 2.66 Å, lengthen by between 0.15 and 0.33 Å. The N moves 0.22 Å relative to those neighbours.", "By these energies the crystal can't form from H₂ and N₂ at 1000 K and 1 bar (−0.71 eV for H and −1.03 eV for N), so the growth that needs the least of those gases is taken, whether or not it is the best.", "The following capture's numbers are only for information, and aren't settled, since the energy of one of its two charges isn't. At a charge of +1 the defect can capture an electron from the conduction-band bottom, which frees 2.93 eV. The atoms then move, by 2.4 amu^½ Å in mass-weighted distance, and give 1.27 eV to phonons, so the emission peaks at 1.66 eV. Of that relaxation, 0.60 eV is the correction for the cell's size, mostly for the ions' polarisation beyond it. The motion and its forces are only those within the cell. By the forces that set off that motion, the phonons' mean energy is 65 meV, and so the Huang–Rhys factor is 19. That makes the band 0.68 eV wide at half its height in the cold, and 0.73 eV at 300 K. The two states' parabolas cross 0.54 eV up, which is the classical barrier to capture without light. Any error in HSE06's gap passes into these energies.", "A hole traps itself beside it by 1.06 eV, and in the perfect crystal by 0.92 eV, so the defect hardly binds it, and the energy and levels at a charge of +1 aren't counted. Whether a charge more positive than 0 is stable isn't known, since that turns on an energy that this method can't give.", "These numbers aren't settled, and are only for information. With the Fermi level at the valence-band top, the formation energy came out at −1.08 eV at a charge of +2 and −0.68 eV at +1. A localised carrier's energy is from an orbital of the distorted cell without it, and moves with its band edge from r²SCAN to HSE06. Counted from the valence-band top, the runs put the level (+2/+1) at 0.40 eV and the level (+1/0) at 1.06 eV."], "on_the_method": {"known_error": "This sort of defect wasn't checked systematically, but donors' levels deeper than 0.1 eV were 0.4 eV from measured ones on average, and anion vacancies' 0.6 eV; formation energies were 0.5 eV off for Schottky and Frenkel pairs, nearly all in halides, and a like calculation of neutral oxygen vacancies was 0.8 eV off."}}, "run_times": {"this_property": ["Our DFT code, r²SCAN single point (48 atoms, 36 k-points): 14 s on 4 vCPUs (Intel Xeon).", "Our DFT code, HSE06 single point with band energies (48 atoms, 18 k-points, bands at 1 k-point): 89 s on 16 vCPUs (Intel Xeon).", "Our DFT code, r²SCAN single point with band energies (48 atoms, 75 k-points, bands at 4 k-points): 7 s on 16 vCPUs (Intel Xeon).", "Our DFT code, r²SCAN DFPT Γ-point phonons, permittivity and Born charges with their ground state (48 atoms, 36 k-points, further k-points of its own for the field's response): 76 s on 16 vCPUs (AMD EPYC).", "pydefect, finite-size charge corrections, 20 runs: 2 to 7 s each on 4 vCPUs, summing to 60 s.", "Its runs, timed or not, include those on the perfect crystal, and any on an element, but not those behind its hull of competing phases."]}}